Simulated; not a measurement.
{"formula": "Na2SrAg2Sb2", "space_group": "R-3m", "property": "Mössbauer parameters", "of": {"nucleus": "121Sb"}, "method": {"name": "r²SCAN+rVV10", "program": "dft", "known_error": "In our tests its isomer shifts missed 16 measured ones by 0.5 mm/s on average, and its quadrupole couplings missed 83 measured ones of various elements, three of them Sb's, by 10% in the median."}, "notes": ["The parameters are for atoms at rest. Velocities are for the γ ray of 37.13 keV. The coupling is eQVzz, for the ground level's tabulated quadrupole moment Q of −543 mb (Stone, IAEA, INDC(NDS)-0833, 2021).", "The isomer shift is against InSb, from the density at the nucleus by a straight line that is fitted to the measured shifts of 16 sites. In our tests that line put InSb itself at +0.47 mm/s, and not at zero. How well it ranks similar crystals hasn't been tested.", "Spin–orbit coupling is left out, which can move the gradients at and beside Sb. In our tests it moved some heavy elements' by next to nothing, and Bi's in Bi₂Se₃ by over half.", "The remaining notes are on the crystal's structure and ground state.", "With spin–orbit coupling a gap in r²SCAN+rVV10 is usually too narrow, so it needn't be nearer the real one than the gap without."], "caution": "The crystal's structure or ground state is in some doubt; see the notes after the results.", "values": {"sites": {"Sb": {"isomer_shift_mm_per_s": 1.57, "quadrupole_coupling_mm_per_s": 3.88, "Vzz_1e21_V_per_m2": -8.84, "asymmetry": 0, "Vzz_axis": "along c"}}}, "structure": {"cell": {"a": 4.822, "c": 27.226}, "sites": [["Na", "6c", 0, 0, 0.136], ["Sr", "3a", 0, 0, 0], ["Ag", "6c", 0, 0, 0.4124], ["Sb", "6c", 0, 0, 0.2556]], "relaxed_in": "r²SCAN+rVV10", "starting_structure": "a calculated one from the Alexandria database"}, "ground_state": {"method": "r²SCAN+rVV10", "program": "dft", "energy_above_hull_meV_per_atom": 13, "magnetic_order": "none"}, "notes_on_the_results": {"notes": ["By Löwdin's projections, Sb's valence shell holds 1.61 s and 4.34 p electrons, of which the p orbital along the axis of Vzz holds 1.53 electrons, and the two across it 1.40 each on average. These counts move charge from anions to cations, so they compare only between sites with like neighbours, and to about 0.03 electron. In our tests an imbalance of under 0.2 electron followed the gradient poorly. In a few test crystals an s electron was worth about −19 mm/s of shift, and a p electron +1.", "The remaining notes are on the crystal's structure and ground state.", "In r²SCAN+rVV10, a gap as narrow as this crystal's is often half the real one, or less."]}, "run_times": {"this_property": ["r²SCAN+rVV10 single point with electric field gradients (7 atoms, 256 k-points): 20 s on 4 vCPUs (Intel Xeon).", "r²SCAN+rVV10 single point (7 atoms, 256 k-points): 36 s on 4 vCPUs (Intel Xeon).", "Together these used 3.7 vCPU-minutes."]}}